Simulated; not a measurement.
{"formula": "Cs3Cu2I5", "space_group": "Pnma", "property": "the gap and the moments in HISS, a hybrid with two range separations", "method": {"name": "a middle-range hybrid, starting from the crystal as relaxed in r²SCAN+rVV10", "program": "dft", "run_in": "HISS", "in_general": "HISS has exact exchange only at middle range (Lucero et al., 2012). Spin–orbit coupling and zero-point motion are left out. Allowing for those, in our tests it usually beat HSE06 in main-group semiconductors above 1.5 eV (tetrahedral ones mostly within 0.3), copper and silver halides, and wide-gap ionic crystals, though there it stays too narrow. Narrower gaps were too wide, and transition-metal oxides' by up to 3 eV. The DFT code gives the levels and the moments, and our own scripts find the band edges among them.", "caveats": ["Spin–orbit coupling, which is left out, may narrow this gap. In our tests on 207 iodides, pooled over methods from PBE and r²SCAN to hybrids and G₀W₀, it took 0.2 eV off the gap in the median, and up to 0.5.", "The authors of HISS fitted its three parameters partly to the band gaps of a small set of solids, and this crystal may have been among them."]}, "notes": ["The DFT code calculated the crystal as relaxed in r²SCAN+rVV10, with no atom moved, in HISS, which has exact exchange only at middle range, on PBE: at most 36%, where two electrons are 0.8 Å apart, and none where they meet or are far apart."], "structure": {"cell": {"a": 10.089, "b": 11.576, "c": 14.145}, "sites": [["Cs", "4c", 0.0887, 0.25, 0.0505], ["Cs", "8d", 0.0521, 0.5107, 0.3224], ["Cu", "4c", 0.2118, 0.25, 0.4548], ["Cu", "4c", 0.2409, 0.25, 0.6268], ["I", "4c", 0.1593, 0.25, 0.7938], ["I", "4c", 0.2957, 0.25, 0.2841], ["I", "4c", 0.4615, 0.25, 0.0116], ["I", "8d", 0.1938, 0.5589, 0.0497]], "relaxed_in": "r²SCAN+rVV10", "starting_structure": "a measured one from the Crystallography Open Database"}, "values": {"band_gap_by_HISS_in_eV": 4.33, "excess_of_the_least_direct_gap_over_the_band_gap_by_HISS_in_eV": 0}, "notes_on_the_results": {"notes": ["Band gap (HISS): 4.33 eV, direct, at Γ. Spin–orbit coupling, which is left out, may narrow this gap. In our tests on 207 iodides, pooled over methods from PBE and r²SCAN to hybrids and G₀W₀, it took 0.2 eV off the gap in the median, and up to 0.5. r²SCAN+rVV10's own gap is 2.95 eV, and direct."]}, "run_times": {"this_calculation": ["HISS single point (40 atoms, 4 k-points): 6.5 min on 32 vCPUs (AMD EPYC)."]}}